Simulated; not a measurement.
{"material": "amorphous SiO₂/largely crystalline HfO₂ with an oxide layer of 75% Al and 25% W", "family": "dipole layers between amorphous silica and largely crystalline hafnia", "design": {"dopant": "W", "codopant": "Al", "share": 75}, "added_cations_1e14_per_cm2": {"Al": 5.44, "W": 1.81}, "method": "Learned potentials made this structure. NEP89 quenched the two films, and PET-MAD relaxed them, and then, with every mass set to 25 u, melted the middle of the stack at 5000 K, held it at 3200 K for 4.5 ps, cooled it to 1400 K in 9 ps and then to 100 K, and relaxed it. r²SCAN at 500 eV (PAW, Γ point, dipole correction) then relaxed it for up to 12 steps, towards 0.12 eV/Å. Atoms tagged 0 stayed where the potentials put them, and those tagged 2 moved as one body. The undoped stacks' and crystalline oxides' values were calculated beforehand in the DFT code, with the same PAW files. A threshold shift is the vacuum step of a blank, which is the same stack with a layer of HfO₂, less this stack's.", "check_against_measurements": "This method missed its check: for six elements, differences between mean shifts were 0.32 V off, where 0.25 was allowed and predicting no change gives 0.44. That supports a large change's direction, and not its size. The other quantities are unchecked. Measured with Al alone, in other stacks: +40 mV for each 10¹⁴/cm² (Suarez-Segovia et al., IEEE Electron Device Letters), and +0.12 V for 0.56 nm of its oxide (Zheng et al., IEEE Transactions on Electron Devices, 2022). No measured shift was compared for W.", "limits": "There is no silicon channel, gate metal or fixed charge, and the layer was put at the interface by hand. The potentials have no explicit long-range electrostatics. PET-MAD's energies favour large dipoles more than r²SCAN's do, so it probably exaggerates differences between layers. The slab's free faces can set its gap. The melt's height is fixed by an assumed volume for each oxide, which the added thickness mostly repeats.", "note": "This is one small glass. Its step scatters from glass to glass by 0.6 to 1.2 V, depending on the layer, so only the mean of many is a prediction. A state's shares are as the DFT code divides it among the atoms, and another division would give other shares.", "zero_of_the_shifts": "The blank only adds HfO₂ to HfO₂, which should shift nothing, yet its vacuum step lies 0.26 ± 0.05 V from that of the stack with no layer, for an unknown cause. So the zero of these shifts is unsure by about that much, and those from the blank were mostly more negative than the measured ones.", "threshold_shift_of_all_cells_V": {"mean": 0.065, "standard_error": 0.077, "cells": 125, "mean_from_the_stack_with_no_layer": 0.329}, "r2SCAN": {"vacuum_step_hafnia_less_silica_eV": -0.891, "slab_gap_eV": 3.439, "highest_filled_state_shares": {"O": 0.95, "Si": 0.0, "Hf": 0.04, "W": 0.0, "Al": 0.01}, "lowest_empty_state_shares": {"O": 0.39, "Si": 0.01, "Hf": 0.04, "W": 0.54, "Al": 0.01}, "threshold_shift_V": -0.804, "largest_force_left_eV_per_angstrom": 0.083, "dopants": {"Al": {"effective_coordination_number": 4.22, "oxygen_bond_angstrom": 1.781, "share_of_its_oxygens_on_Si": 0.23, "share_of_its_oxygens_on_Hf": 0.55}, "W": {"effective_coordination_number": 4.31, "oxygen_bond_angstrom": 1.8, "share_of_its_oxygens_on_Si": 0.22, "share_of_its_oxygens_on_Hf": 0.33}}, "Si_O_Si_bridges": 43, "oxygens_on_one_Si": 9, "O_O_bonds": 0}, "structure_from_the_learned_potentials": {"cell_angstrom": [10.5, 10.5, 29.0], "elements": "O O O O O Si Si O O O O O O O Si O O Si O O O Si Si Si Si O O Si O O O Si O Si O O O O O O O Si O O O Si O Si O O Si Si O O Si O Si O O Si Si O O O Si O Si O O Si O Si O O O O Hf Hf O Hf Hf O O O O O O O O Hf O O Hf Hf O Hf O Hf Hf O O O Hf O Hf Hf O Hf O Hf O O O O Hf O Hf Hf O Hf O Hf O Hf O O O O O O O O O O O O O O O Hf Hf Hf O O O O W O Al Al Al O Al O O O O O Al O O Al O O O O W", "tags": "00010000110000011110000101110100111110010010011010111110110100111001111021121221221111122221212221111121122211212212122211121112221211222121211211111111111111111111111", "positions_angstrom": [[8.595, 2.858, 5.241], [7.49, 2.323, 7.552], [4.572, 2.184, 7.836], [3.698, 6.244, 12.034], [8.938, 7.068, 8.493], [7.246, 3.088, 6.143], [4.482, 1.883, 6.247], [7.182, 4.684, 6.425], [7.732, 5.652, 10.695], [4.577, 0.128, 9.593], [0.291, 10.341, 7.906], [3.583, 8.041, 5.79], [9.866, 8.601, 6.2], [5.073, 6.066, 6.354], [10.054, 2.414, 5.844], [9.926, 4.572, 11.59], [1.184, 6.094, 12.743], [4.52, 1.718, 9.369], [3.054, 2.216, 9.828], [5.875, 2.416, 5.563], [7.478, 7.368, 6.391], [3.532, 6.531, 6.394], [8.811, 2.454, 8.474], [4.043, 7.819, 12.068], [6.568, 6.095, 6.928], [8.74, 3.697, 9.452], [2.046, 9.826, 10.295], [2.321, 2.293, 11.256], [2.935, 6.519, 7.914], [3.631, 4.911, 9.738], [10.207, 0.818, 5.506], [3.209, 9.513, 6.377], [2.396, 3.847, 11.738], [8.975, 8.444, 11.398], [0.724, 10.028, 12.769], [0.869, 1.543, 11.078], [8.958, 1.126, 9.369], [2.65, 5.409, 5.58], [6.499, 6.269, 8.549], [5.748, 2.271, 10.267], [4.184, 0.282, 6.002], [2.167, 3.931, 6.121], [1.177, 5.721, 9.917], [8.343, 9.506, 8.019], [10.048, 2.59, 7.454], [7.69, 6.774, 9.547], [3.172, 1.423, 12.307], [9.527, 10.202, 8.916], [5.064, 4.159, 11.874], [0.786, 3.398, 5.418], [3.694, 4.811, 11.35], [0.893, 10.413, 11.254], [9.959, 9.652, 10.466], [4.145, 8.277, 10.479], [0.396, 5.871, 11.382], [2.064, 4.099, 7.755], [3.469, 9.458, 9.578], [2.85, 8.59, 12.753], [1.741, 9.798, 5.782], [8.489, 4.248, 10.943], [8.673, 8.107, 7.224], [3.147, 9.31, 7.98], [9.972, 7.208, 11.244], [5.316, 8.042, 13.07], [5.473, 8.35, 14.688], [3.262, 2.797, 5.716], [2.335, 5.307, 8.826], [7.688, 8.169, 10.43], [7.571, 3.27, 11.846], [5.995, 2.849, 11.768], [5.562, 1.906, 13.012], [0.245, 10.005, 6.316], [3.973, 2.668, 23.692], [6.588, 7.515, 18.272], [0.133, 2.646, 20.138], [1.531, 2.667, 23.752], [6.804, 0.652, 19.625], [2.68, 4.417, 23.327], [9.181, 7.916, 21.738], [10.289, 0.773, 19.415], [0.092, 6.166, 22.228], [9.221, 9.672, 23.688], [5.104, 6.333, 20.193], [3.677, 8.229, 18.617], [7.308, 2.281, 16.761], [5.438, 1.056, 18.232], [7.871, 5.298, 16.237], [9.221, 2.671, 23.69], [6.779, 2.669, 23.745], [2.679, 0.916, 23.326], [6.46, 0.919, 21.927], [6.237, 4.48, 18.681], [7.926, 4.418, 23.319], [3.315, 7.644, 16.582], [1.531, 9.665, 23.751], [0.094, 2.668, 22.222], [9.183, 0.925, 21.734], [9.713, 5.194, 16.751], [3.225, 4.349, 16.379], [5.531, 9.577, 20.142], [9.442, 4.425, 18.627], [0.15, 6.455, 20.032], [2.68, 7.915, 23.328], [9.762, 3.313, 15.684], [0.952, 4.464, 19.42], [5.342, 6.169, 22.218], [6.456, 4.419, 21.928], [7.927, 7.918, 23.32], [7.967, 2.226, 19.721], [6.205, 5.815, 17.04], [3.933, 0.919, 21.74], [9.495, 7.148, 17.659], [6.78, 6.169, 23.744], [3.973, 9.671, 23.698], [1.824, 7.764, 19.586], [3.931, 7.923, 21.741], [4.252, 4.636, 19.567], [7.93, 0.919, 23.318], [1.208, 0.918, 21.936], [0.095, 9.666, 22.221], [2.495, 5.87, 19.767], [7.871, 4.264, 19.853], [1.454, 7.876, 17.586], [5.342, 2.668, 22.219], [6.801, 9.176, 14.902], [0.037, 6.386, 15.389], [1.761, 0.719, 18.994], [1.206, 4.419, 21.941], [1.533, 6.166, 23.759], [3.976, 6.169, 23.695], [0.256, 9.308, 20.034], [6.781, 9.669, 23.746], [4.016, 5.768, 17.63], [9.579, 9.168, 15.666], [9.178, 4.424, 21.735], [3.929, 4.423, 21.738], [9.221, 6.168, 23.699], [5.106, 2.705, 20.199], [1.208, 7.913, 21.939], [3.508, 1.579, 19.312], [5.342, 9.67, 22.222], [8.771, 7.759, 19.428], [3.764, 2.78, 17.659], [6.458, 7.92, 21.929], [8.643, 9.027, 12.798], [1.332, 4.508, 17.43], [3.93, 1.713, 14.094], [9.803, 1.082, 17.448], [5.277, 7.947, 19.391], [1.998, 9.54, 13.891], [0.067, 7.977, 16.353], [5.364, 6.98, 15.615], [8.429, 9.534, 14.467], [7.904, 6.219, 20.164], [5.271, 4.059, 16.189], [2.679, 0.507, 14.588], [8.321, 9.895, 19.287], [3.173, 3.241, 14.559], [1.424, 6.63, 14.336], [2.61, 3.304, 19.772], [4.136, 9.014, 15.392], [5.462, 2.386, 16.942], [1.579, 8.299, 15.084], [2.759, 6.032, 15.325], [5.007, 1.42, 15.488], [8.607, 0.878, 14.639], [8.88, 1.838, 16.102]]}, "structure_after_r2SCAN": {"cell_angstrom": [10.5, 10.5, 29.0], "elements": "O O O O O Si Si O O O O O O O Si O O Si O O O Si Si Si Si O O Si O O O Si O Si O O O O O O O Si O O O Si O Si O O Si Si O O Si O Si O O Si Si O O O Si O Si O O Si O Si O O O O Hf Hf O Hf Hf O O O O O O O O Hf O O Hf Hf O Hf O Hf Hf O O O Hf O Hf Hf O Hf O Hf O O O O Hf O Hf Hf O Hf O Hf O Hf O O O O O O O O O O O O O O O Hf Hf Hf O O O O W O Al Al Al O Al O O O O O Al O O Al O O O O W", "tags": "00010000110000011110000101110100111110010010011010111110110100111001111021121221221111122221212221111121122211212212122211121112221211222121211211111111111111111111111", "positions_angstrom": [[8.595, 2.858, 5.241], [7.49, 2.323, 7.552], [4.572, 2.184, 7.836], [3.857, 6.18, 12.04], [8.938, 7.068, 8.493], [7.246, 3.088, 6.143], [4.482, 1.883, 6.247], [7.182, 4.684, 6.425], [7.728, 5.643, 10.692], [4.603, 0.096, 9.591], [0.291, 10.341, 7.906], [3.583, 8.041, 5.79], [9.866, 8.601, 6.2], [5.073, 6.066, 6.354], [10.054, 2.414, 5.844], [9.932, 4.571, 11.582], [1.303, 6.12, 12.565], [4.549, 1.685, 9.354], [3.092, 2.203, 9.82], [5.875, 2.416, 5.563], [7.478, 7.368, 6.391], [3.532, 6.531, 6.394], [8.811, 2.454, 8.474], [4.181, 7.763, 11.998], [6.568, 6.095, 6.928], [8.754, 3.712, 9.434], [2.08, 9.755, 10.276], [2.352, 2.236, 11.245], [2.935, 6.519, 7.914], [3.617, 4.916, 9.752], [10.207, 0.818, 5.506], [3.209, 9.513, 6.377], [2.419, 3.788, 11.741], [8.995, 8.414, 11.332], [0.783, 9.918, 12.728], [0.897, 1.484, 11.049], [8.962, 1.126, 9.37], [2.65, 5.409, 5.58], [6.499, 6.269, 8.549], [5.822, 2.238, 10.18], [4.184, 0.282, 6.002], [2.167, 3.931, 6.121], [1.127, 5.686, 9.835], [8.343, 9.506, 8.019], [10.048, 2.59, 7.454], [7.69, 6.764, 9.543], [3.195, 1.302, 12.234], [9.527, 10.202, 8.916], [5.062, 4.011, 11.855], [0.786, 3.398, 5.418], [3.727, 4.746, 11.356], [0.939, 10.359, 11.228], [9.979, 9.629, 10.436], [4.216, 8.203, 10.399], [0.396, 5.855, 11.304], [2.064, 4.099, 7.755], [3.51, 9.414, 9.565], [3.0, 8.555, 12.672], [1.741, 9.798, 5.782], [8.495, 4.242, 10.934], [8.673, 8.107, 7.224], [3.147, 9.31, 7.98], [9.973, 7.177, 11.142], [5.489, 8.02, 12.946], [5.672, 8.215, 14.581], [3.262, 2.797, 5.716], [2.335, 5.307, 8.826], [7.68, 8.168, 10.402], [7.597, 3.234, 11.816], [6.045, 2.748, 11.707], [5.644, 1.697, 12.864], [0.245, 10.005, 6.316], [4.202, 2.362, 23.436], [6.821, 7.244, 18.043], [0.34, 2.342, 19.884], [1.76, 2.362, 23.497], [7.012, 0.388, 19.365], [2.91, 4.111, 23.071], [9.41, 7.611, 21.482], [10.519, 0.474, 19.182], [0.321, 5.86, 21.972], [9.451, 9.366, 23.432], [5.343, 6.017, 19.937], [3.9, 7.97, 18.454], [7.542, 2.13, 16.588], [5.637, 0.818, 17.979], [8.101, 5.094, 15.972], [9.45, 2.365, 23.435], [7.009, 2.363, 23.49], [2.909, 0.611, 23.07], [6.69, 0.613, 21.671], [6.463, 4.176, 18.384], [8.156, 4.112, 23.064], [3.529, 7.454, 16.428], [1.76, 9.359, 23.495], [0.323, 2.363, 21.966], [9.412, 0.619, 21.479], [9.92, 4.975, 16.537], [3.43, 4.183, 16.16], [5.788, 9.277, 19.894], [9.658, 4.147, 18.381], [0.378, 6.151, 19.808], [2.909, 7.61, 23.072], [10.004, 3.129, 15.455], [1.17, 4.153, 19.194], [5.571, 5.863, 21.962], [6.686, 4.113, 21.673], [8.156, 7.612, 23.064], [8.174, 1.953, 19.501], [6.425, 5.582, 16.78], [4.162, 0.613, 21.485], [9.715, 6.896, 17.471], [7.01, 5.864, 23.488], [4.203, 9.365, 23.442], [2.065, 7.453, 19.41], [4.161, 7.617, 21.485], [4.461, 4.322, 19.291], [8.159, 0.613, 23.062], [1.438, 0.612, 21.681], [0.325, 9.36, 21.966], [2.72, 5.548, 19.515], [8.08, 3.988, 19.603], [1.666, 7.612, 17.427], [5.572, 2.363, 21.963], [6.999, 9.01, 14.886], [0.253, 6.191, 15.21], [1.993, 0.432, 18.727], [1.436, 4.114, 21.685], [1.762, 5.86, 23.503], [4.205, 5.863, 23.439], [0.486, 9.004, 19.8], [7.01, 9.364, 23.49], [4.252, 5.574, 17.403], [9.818, 8.977, 15.547], [9.407, 4.119, 21.48], [4.158, 4.117, 21.482], [9.451, 5.862, 23.444], [5.354, 2.403, 19.958], [1.438, 7.607, 21.683], [3.735, 1.296, 19.079], [5.571, 9.364, 21.967], [8.991, 7.497, 19.23], [4.07, 2.719, 17.562], [6.687, 7.614, 21.673], [8.708, 8.954, 12.746], [1.57, 4.253, 17.213], [4.058, 1.492, 13.994], [10.042, 0.888, 17.238], [5.516, 7.642, 19.17], [2.069, 9.408, 13.812], [0.281, 7.751, 16.213], [5.556, 6.789, 15.398], [8.61, 9.375, 14.426], [8.124, 5.934, 19.925], [5.479, 3.876, 15.908], [2.785, 0.33, 14.541], [8.567, 9.651, 19.047], [3.297, 3.027, 14.414], [1.632, 6.487, 14.183], [2.814, 2.977, 19.59], [4.354, 8.87, 15.311], [5.707, 2.259, 16.78], [1.784, 8.119, 14.976], [2.972, 5.852, 15.115], [5.163, 1.267, 15.367], [8.812, 0.696, 14.484], [9.111, 1.676, 15.924]]}, "run_times": ["melt and quench of 2 cells with the learned potential PET-MAD, 64 runs (167 atoms): 2,477 to 5,431 s each on 4 vCPUs (AMD EPYC, Intel Xeon).", "r²SCAN relaxation, 128 runs (167 atoms): 90 to 1,024 s each on 16 vCPUs (AMD EPYC, Intel Xeon).", "HSE06 single point, 4 runs (167 atoms): 403 to 511 s each on 16 vCPUs (AMD EPYC)."]}